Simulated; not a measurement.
{"formula": "CrH2P3O10·2H2O", "space_group": "P2/c", "property": "relaxed structure and formation energy", "method": {"name": "r²SCAN+U+rVV10 (U = 1 eV on Cr)", "program": "dft", "known_error": "On oxides and halides with a U in our tests, it missed measured formation enthalpies by 0.03 eV per atom and volumes by 2% on average. Its competing phases and elements may have used one too. Put on one zero, their energies agreed within 0.13 meV per atom in nine of ten, but about one magnetic run in fifty ended in another state."}, "notes": ["The hull is built from a list of measured and predicted phases of these elements, in the same method. Most of those were relaxed by a learned potential and then loosely by DFT, which in a few left the potential's cell as it was.", "The energies of the metals with a U, and of O₂, F₂ and Cl₂, each have a shift that is fitted to measured formation enthalpies.", "The formation energy leaves out zero-point energy, which matters with so much hydrogen.", "A label such as H1 counts that element's sites, in the structure's order.", "The formation energy is relative to Cr's fitted energy, H₂ molecules, black P (measured enthalpies usually start from red P or else from white P, which lies higher) and O₂'s fitted energy.", "Our list of phases has no other structure of this formula, so none was compared.", "In our tests on oxides, the gap in r²SCAN with a U missed measured ones by 0.5 eV on average, and was about as often too wide as too narrow.", "r²SCAN+U+rVV10 can choose the wrong magnetic order, or give one to a crystal that really has none."], "caution": "Some of these results are doubtful; see the notes after them.", "values": {"formation_energy_eV_per_atom": -1.885, "energy_above_hull_meV_per_atom": 9, "band_gap_eV": 3.79, "gap_is_direct": false, "least_direct_gap_eV": 3.83, "density_g_per_cm3": 2.54, "volume_Å3_per_atom": 10.2, "magnetic_order": "ferromagnetic", "kind_of_order_is_decided_in_this_method": false, "net_moment_μB_per_formula_unit": 3.0, "dimensions_of_bonding": 2, "is_polar": false, "nearest_neighbours_Å": {"H–O": 0.97, "P–O": 1.5, "Cr–O": 1.95}, "neighbours": {"Cr": "6 O (2 at 1.95, 2 at 1.96 and 2 at 1.97 Å) [CrO₆ octahedron, angles 86 to 94°]", "H1": "1 O at 0.97 Å, facing 1 O at 1.94 Å (O–H···O 148°)", "H2": "1 O at 0.97 Å, facing 1 O at 2.12 Å (O–H···O 169°)", "H3": "1 O at 1.05 Å, facing 1 O at 1.45 Å (O–H···O 176°)", "P1 and P2": "4 O at 1.50 to 1.62 Å", "O1, O2 and O4": "1 P at 1.50 Å and 1 Cr at 1.95 to 1.97 Å (P–O–Cr 129 to 135°)", "O3": "2 P at 1.58 and 1.62 Å (135° apart)", "O5": "2 H at 0.97 Å (107° apart)", "O6": "1 H at 1.05 Å and 1 P at 1.54 Å"}, "lowest_mixture_of_other_formulas": [{"formula": "(H3PO4)2·H2O", "space_group": "P2_1/c", "share_of_atoms": 0.518, "formation_energy_eV_per_atom": -1.584, "structure_is_from": "the Materials Project"}, {"formula": "CrHP2O7", "space_group": "P2_1/c", "share_of_atoms": 0.4, "formation_energy_eV_per_atom": -2.269, "structure_is_by_analogy": true}, {"formula": "CrPO4·H2O", "space_group": "C2/c", "share_of_atoms": 0.082, "formation_energy_eV_per_atom": -2.032, "structure_is_by_analogy": true}], "energy_above_that_mixture_meV_per_atom": 9}, "structure": {"cell": {"a": 7.821, "b": 4.896, "c": 11.789, "beta": 96.15}, "sites": [["Cr", "2a", 0, 0, 0], ["H", "4g", 0.2991, 0.0933, 0.3733], ["H", "4g", 0.4768, 0.0428, 0.8612], ["H", "4g", 0.5037, 0.3791, 0.3645], ["P", "2e", 0, 0.7533, 0.25], ["P", "4g", 0.2276, 0.4914, 0.0967], ["O", "4g", 0.0768, 0.0868, 0.8512], ["O", "4g", 0.1467, 0.3235, 0.5041], ["O", "4g", 0.145, 0.4426, 0.7142], ["O", "4g", 0.2026, 0.1908, 0.0751], ["O", "4g", 0.4104, 0.1229, 0.3464], ["O", "4g", 0.4209, 0.4446, 0.6243]], "relaxed_in": "r²SCAN+U+rVV10 (U = 1 eV on Cr)", "before_relaxation": {"source": "a calculated one from the Materials Cloud three-dimensional crystals database, as copied in the data set Massive Atomic Diversity", "space_group": "P2/c", "cell": {"a": 7.757, "b": 4.89, "c": 11.916, "beta": 95.92}, "sites": [["Cr", "2a", 0, 0, 0], ["H", "4g", 0.2952, 0.0778, 0.368], ["H", "4g", 0.4815, 0.0599, 0.8662], ["H", "4g", 0.4981, 0.3529, 0.3674], ["P", "2e", 0, 0.7592, 0.25], ["P", "4g", 0.23, 0.4929, 0.0966], ["O", "4g", 0.0785, 0.0802, 0.8515], ["O", "4g", 0.148, 0.319, 0.505], ["O", "4g", 0.1481, 0.4365, 0.7146], ["O", "4g", 0.2001, 0.1901, 0.075], ["O", "4g", 0.4155, 0.1103, 0.3515], ["O", "4g", 0.4268, 0.4544, 0.6233]]}}, "notes_on_the_results": {"notes": ["DFT reaches this structure both by itself and after a learned potential has taken the relaxation's first steps. No distortion of lower symmetry was looked for, except any that an order of spins or orbitals brings, so the crystal may be unstable against one.", "Through its 6 O, Cr shares corners with 6 P. Through its 4 O, P1 shares corners with 2 Cr and 2 P (P–O–P 135°). Through its 4 O, P2 shares corners with 2 Cr and 1 P (P–O–P 135°).", "The strongest bonds, judged by their lengths, form layers and separate H₂O groups, and the shortest contact between those is H–O at 1.45 Å. Between atoms other than H it is O–O at 2.50 Å.", "The magnetic order is undecided, since the lowest states are too close to rank with confidence.", "The gap depends on the order: in r²SCAN+U+rVV10 and on the same k-points, another state, with opposed spins and no net moment, has a gap that is 0.06 eV wider.", "Occupations of the d shells' natural orbitals, out of 1 for each spin, with U = 1 eV on Cr: Cr, majority 0.98 × 3, 0.28, 0.27 and minority 0.23, 0.22, 0.09, 0.08, 0.07.", "The band gap is indirect, from the zone-boundary point k = (0, 0.5, 0) to Γ. Both edges of the gap belong to the majority spin. The least direct gap within one spin lies at the zone-boundary point k = (0, 0.5, 0). Here k is in the reciprocal axes of the conventional cell."]}, "run_times": {"relaxation_and_ground_state": ["The learned potential PET-OMat, first guess at the structure, which DFT may not use (44 atoms): 18 s on 4 vCPUs (AMD EPYC).", "r²SCAN+U+rVV10 single point, 21 runs: from 10 s (44 atoms, 24 k-points, spin-polarised, light settings) to 25 s (88 atoms, 15 k-points, spin-polarised, light settings) on 16 vCPUs (AMD EPYC), summing to 5.8 min.", "r²SCAN+U+rVV10 relaxation, 6 runs (spin-polarised): from 26 s (44 atoms, 96 k-points, 2 steps) to 95 s (88 atoms, 48 k-points, 2 steps) on 16 vCPUs (AMD EPYC), summing to 4.7 min.", "r²SCAN+U+rVV10 single point with band energies, 3 runs (44 atoms, 96 k-points, spin-polarised): from 42 s (bands at 53 k-points) to 61 s (bands at 77 k-points) on 16 vCPUs (AMD EPYC), summing to 2.5 min.", "Together these used 3.5 vCPU-hours."]}}